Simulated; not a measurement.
{"step": "IrCp(CO)2* → Ir(cyclo[CCHCHCHCH])(CO)2* + H*", "abbreviations": {"Cp": "cyclopentadienyl, C5H5"}, "face": "IrSi(011)", "about": "Part of a network of reactions for the thermal atomic layer deposition of IrSi on itself. The slab was cut from the crystal at rev-vdW-DF2's lattice (a = 5.556, b = 3.295, c = 6.265 Å), and is 7.4 Å thick, with its lowest 50% of atoms held and Si outermost. In rev-vdW-DF2 it had the lowest surface energy, by only 1 to 3%, of 38 endings of 9 low-index faces that aren't polar, each in its smallest cell, at chemical potentials midway between those of the film's equilibria with its two neighbouring solids. In rev-vdW-DF2's tests of this slab with Cl, CO and an adatom, a finer k-mesh than the energies' moved an energy of adsorption by up to 0.03 eV (1.6%), and more held layers by 0.07 eV (4.1%), where the percentages are of those energies' mean size.", "method": "Plane-wave PAW DFT in our DFT code. rev-vdW-DF2 made the structures and vibrations, from starts that learned potentials proposed, and r²SCAN+rVV10, optB88-vdW and RPBE are single points on those structures. optB88-vdW is close kin to rev-vdW-DF2, so their agreement shows little, and RPBE has no dispersion, so it binds large fragments too weakly. A star marks what is adsorbed. Each fragment is alone in its cell on a clean face, where a film that grows is crowded and rough. Energies are electronic, with no zero-point energy unless they say so. The slab is Ir48Si48, with its lowest 48 atoms held, in a cell of 1.57 nm² by 25 Å, with a dipole correction. Its k-mesh is 2×2 shifted for structures and 2×2 shifted for energies, which are extrapolated from a Gaussian smearing of 0.2 eV. Each energy had a search for lower electronic states. rev-vdW-DF2's also tested for a magnet, and the other methods have spin only where it found one. Wavenumbers are with the slab held still, so by the reduced mass the stretch of a bond to one of its atoms is too low, by up to about half where that atom is much the lighter. Reactants and products are each at their lowest found, and apart, from runs that aren't among those timed here. For a metal complex that any cycle doses, a whole silane, H2, O2, O3 and N2O, that is only among the forms in which it lands from the gas. Free molecules and solids were relaxed in rev-vdW-DF2 too, in cells and meshes of their own, and each method has one cutoff for them and the slab. Atoms count as bonded within 1.22 times the sum of their covalent radii plus 0.1 Å, and hollows of different stacking aren't told apart.", "search": "The learned potential PET-MAD began 18 scans and 40 guesses with the bonds half made, and refined the lowest, which it also tried at 24 other places. Another learned potential climbed from 32 copies of the lowest tops. DFT tried 2 of the lowest paths, and a lower one may exist. Moves between sites and conformers are taken to be faster than the step. One calculator jumped between all these structures, which is the likely cause of any warning on its trajectory's energy.", "known_errors": ["Against 15 barriers of small molecules on Ru, Rh, Ir and NiAl, derived from measurements (three are those of functionals that match molecular beams, one of them RPBE), the mean absolute error was 0.41 eV (46% of the mean size) in rev-vdW-DF2, 0.50 (55%) in r²SCAN+rVV10, 0.35 (39%) in optB88-vdW and 0.16 (18%) in RPBE. On average rev-vdW-DF2 put the 7 from the gas 0.56 eV (77%) too low, the 5 splittings on the surface 0.29 eV (31%) too low and the 3 recombinations 0.28 eV (22%) too high. In rev-vdW-DF2, 29 differences between them of over 0.2 eV (0.87 on average) were 58% off, and 86% had the right sign. So rev-vdW-DF2 missed our pass mark (0.2 eV and 25%, with differences under 50% off and 85% right in sign). RPBE met it. Trends between faces are barely tested. No measured case had a halogen, a precursor or a large ligand, or was on Mo or a silicide.", "In all 26 whole reactions that were checked against tabulated enthalpies (of metal halides, carbonyls and RuO₄), all four methods put the way from the gaseous precursor to the film too far uphill, by a mean 1.6 to 1.9 eV a molecule (47% to 57% of the mean size). Their spread doesn't show this error, and how it's shared among the steps is unknown.", "A random 162 steps were searched again on PET-MAD alone, about three times as hard and from another seed. In rev-vdW-DF2 its top was over 0.1 eV lower (about 14% of a typical barrier) in 24, and that much higher in 11. Only 10 of the lower ones were converged saddles that lead to the products, and those were at most 0.5 eV lower.", "As a test of the program alone, VASP made r²SCAN+rVV10 single points on the same structures for 1099 steps of smaller fragments without spin. Its barriers differed from our DFT code's by a mean 0.004 eV (0.6% of their mean size), and by at most 0.03."], "outcome": "The top is a saddle that was converged on DFT's forces, with a negative curvature along its mode. DFT relaxations from its two sides gave the structures before and after it. Those could stop at 0.05 eV/Å, so either may be a shelf and no true minimum.", "top_above_the_reactants_eV": {"rev-vdW-DF2": 1.12, "r²SCAN+rVV10": 1.37, "optB88-vdW": 0.84, "RPBE": 0.52, "range": "0.85 eV, 88% of their mean size (0.53 eV without RPBE)"}, "top_above_the_free_molecule_eV": {"rev-vdW-DF2": -1.3, "r²SCAN+rVV10": -1.69, "optB88-vdW": -1.19, "RPBE": 0.24, "range": "1.93 eV, 175% of their mean size (0.50 eV without RPBE)", "signs": "differ, but only by RPBE's"}, "reaction_energy_eV": {"rev-vdW-DF2": -0.31, "r²SCAN+rVV10": -0.27, "optB88-vdW": -0.41, "RPBE": -0.57, "range": "0.30 eV, 77% of their mean size (0.14 eV without RPBE)", "signs": "agree"}, "rates": {"about": "By transition-state theory, at kT/h over the highest in free energy of the top and the two sides, with no tunnelling, diffusion or count of equivalent paths. Where two fragments meet, a constant is per site, and is to be multiplied by both coverages. The adsorbate's atoms vibrate harmonically on a rigid slab, with imaginary modes and those under 50 cm⁻¹ raised to that, which understates the entropy of what is loosely bound.", "°C": [200, 300, 400], "forward": {"rev-vdW-DF2_zero_point_change_to_the_top_eV": -0.18, "rev-vdW-DF2_prefactor_over_the_top_at_300_°C_per_s": "7.7e+14", "log10_rate_constant_per_s": {"rev-vdW-DF2": [4.7, 6.6, 8.0], "r²SCAN+rVV10": [2.1, 4.5, 6.2], "optB88-vdW": [7.7, 9.1, 10.1], "RPBE": [11.1, 12.0, 12.5], "range": [9.0, 7.5, 6.3], "range_without_RPBE": [5.6, 4.6, 3.9]}}, "backward": {"rev-vdW-DF2_zero_point_change_to_the_top_eV": -0.05, "rev-vdW-DF2_prefactor_over_the_top_at_300_°C_per_s": "2.9e+13", "log10_rate_constant_per_s": {"rev-vdW-DF2": [-1.3, 1.3, 3.1], "r²SCAN+rVV10": [-3.5, -0.5, 1.6], "optB88-vdW": [0.6, 2.9, 4.5], "RPBE": [2.4, 4.4, 5.8], "range": [5.9, 4.9, 4.2], "range_without_RPBE": [4.1, 3.4, 2.9]}}, "from_the_gas": {"about": "Of an ideal gas that is trapped at every collision, and then either leaves or takes this step, on 15 sites a nm².", "collisions_per_site_and_s_at_10_Pa": [4600.0, 4100.0, 3800.0], "log10_chance_per_collision": {"rev-vdW-DF2": [0.0, 0.0, 0.0], "r²SCAN+rVV10": [0.0, 0.0, 0.0], "optB88-vdW": [0.0, 0.0, 0.0], "RPBE": [-6.6, -6.3, -6.0], "range": [6.6, 6.3, 6.0], "range_without_RPBE": [0.0, 0.0, 0.0]}}}, "in_rev-vdW-DF2": {"apart": {"IrCp(CO)2*": "Ir to 2 Ir and 2 Si; C to 1 Si (×2); C to 1 Ir (×2); C to 1 Ir and 1 Si; O to 1 Si", "Ir(cyclo[CCHCHCHCH])(CO)2*": "Ir to 3 Ir and 2 Si; C to 1 Ir (×2); C to 1 Si (×2)", "H*": "H to 1 Ir"}, "along_the_path": {"before": {"eV_against_the_top_on_the_structures_mesh": -0.68, "parting_C6–H7_Å": 1.11, "bonded": "Ir to 2 Ir and 1 Si; C to 1 Si; C to 1 Ir"}, "top": {"eV_against_the_top_on_the_structures_mesh": 0.0, "parting_C6–H7_Å": 1.45, "bonded": "Ir to 2 Ir and 1 Si; C to 1 Si; H to 1 Ir; C to 1 Ir"}, "after": {"eV_against_the_top_on_the_structures_mesh": -0.53, "parting_C6–H7_Å": 2.63, "bonded": "Ir to 2 Ir and 1 Si; C to 1 Si; H to 1 Ir; C to 1 Ir"}}, "at_the_top": {"bonds_to_the_slab_Å": {"Ir1–Si(s)": [2.38], "Ir1–Ir(s)": [2.76, 2.84], "C6–Si(s)": [1.87], "H7–Ir(s)": [1.91], "C12–Ir(s)": [2.0]}, "own_bonds_Å": {"C2–C4": 1.41, "C4–C6": 1.41, "Ir1–C8": 2.21, "C6–C8": 1.5, "C2–C10": 1.39, "C8–C10": 1.45, "Ir1–C12": 2.09, "C12–O13": 1.18, "Ir1–C14": 1.86, "C14–O15": 1.16}, "bader_charge_e": -0.98, "bader_charges_e": {"Ir1": 0.1, "C2": -0.02, "C4": -0.02, "C6": -0.72, "C8": -0.15, "C10": -0.03, "C12": 0.81, "O13": -1.1, "C14": 0.96, "O15": -1.1}, "work_function_eV": {"clean": 4.95, "with_it": 4.84}, "d_band_centre_of_the_bonded_atoms_when_clean_eV": -2.12, "largest_move_of_a_slab_atom_Å": 0.33, "wavenumbers_cm-1": "1066i 44 56 69 77 84 98 111 138 197 223 231 256 346 388 428 458 487 509 536 552 615 745 809 814 826 846 879 919 987 1008 1068 1085 1098 1188 1233 1333 1389 1456 1791 1994 2910 3105 3115 3133", "structure_Å": "Ir1 0.00 0.00 1.62; C2 -2.04 -2.35 4.15; H3 -2.44 -2.43 5.16; C4 -2.77 -2.53 2.95; H5 -3.84 -2.73 2.89; C6 -1.92 -2.36 1.84; H7 -1.96 -3.56 1.02; C8 -0.57 -1.99 2.39; H9 0.31 -2.48 1.93; C10 -0.72 -2.07 3.83; H11 0.10 -1.95 4.53; C12 1.84 0.98 1.49; O13 2.70 1.01 2.30; C14 -0.24 0.82 3.28; O15 -0.47 1.40 4.25; Ir(s) -0.45 -0.82 -0.98; Ir(s) 1.27 1.65 -0.30; Si(s) -1.18 1.42 0.12; Si(s) -2.37 -1.89 0.09; Ir(s) -2.53 -4.33 -0.64"}}, "doubts": ["Some of these results are doubtful; see the notes after them."], "notes_on_the_results": {"doubts": ["IrCp(CO)2* has a ring that lies on the slab, and holds its Ir by only one carbon, so it's well on the way to splitting.", "Ir(cyclo[CCHCHCHCH])(CO)2* has a ring that lies on the slab, and holds its Ir by only one carbon, so it's well on the way to splitting."]}, "run_times": ["a search for a fragment's poses with the learned potential PET-MAD (111 atoms): 1,292 s on 16 vCPUs (Intel Xeon).", "a search for a step's saddles with the learned potential PET-MAD (111 atoms): 2,468 s on 16 vCPUs (AMD EPYC).", "rev-vdW-DF2 search for a saddle and its ends in our DFT code, with the learned potential PET-MAD choosing the steps (111 atoms): 1,217 s on 16 vCPUs (Intel Xeon).", "rev-vdW-DF2 relaxation of a slab in our DFT code (96 atoms): 55 s on 16 vCPUs (AMD EPYC).", "rev-vdW-DF2 single point on a slab in our DFT code, with a search for lower electronic states, 3 runs (96 to 111 atoms): 29 to 325 s each on 16 vCPUs (AMD EPYC).", "r²SCAN+rVV10 single point on a slab in our DFT code, with a search for lower electronic states, 2 runs (96 to 111 atoms): 116 to 168 s each on 16 vCPUs (AMD EPYC).", "optB88-vdW single point on a slab in our DFT code, with a search for lower electronic states, 2 runs (96 to 111 atoms): 31 to 47 s each on 16 vCPUs (AMD EPYC).", "RPBE single point on a slab in our DFT code, with a search for lower electronic states, 2 runs (96 to 111 atoms): 21 to 34 s each on 16 vCPUs (AMD EPYC).", "searches for saddles and their ends with a learned potential, and not DFT (111 atoms): 24 s on one shared H100.", "rev-vdW-DF2 force constants of an adsorbate by finite differences in our DFT code, 3 runs (111 atoms): 709 to 1,038 s each on 16 vCPUs (AMD EPYC, Intel Xeon)."]}